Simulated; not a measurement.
{"formula": "Cs3Dy2ScTe6", "space_group": "C2/m", "property": "relaxed structure and formation energy", "method": {"name": "r²SCAN+rVV10", "program": "our DFT code"}, "notes": ["A learned potential took the relaxation's first steps, and DFT finished it. No distortion of lower symmetry was looked for, except any that an order of spins or orbitals brings, so the crystal may be unstable against one.", "The values with spin–orbit coupling rest on a further run, with no atom moved. All the others leave it out. In our tests on six compounds, our DFT code and VASP differed by 0.01 eV per atom on average in the coupling's effect on the formation energy.", "The hull is built from a list of measured and predicted phases of these elements, in the same method. Most of those were relaxed by a learned potential and then loosely by DFT, which in a few left the potential's cell as it was.", "A label such as Cs1 counts that element's sites, in the structure's order.", "The formation energy is relative to bcc Cs, hcp Dy (taken without spin, though weak 5d moments would lower that metal by about 20 meV per atom in r²SCAN with 4f frozen), hcp Sc (ferromagnetic in r²SCAN+rVV10, unlike the real metal; the moments lower that metal by about 40 meV per Sc atom) and trigonal Te.", "Our list of phases has no other structure of this formula, so none was compared.", "Dy is calculated as trivalent, with its 4f electrons held in the core, so their moment and levels are left out. Its PAW file is pslibrary's, regenerated with an added f projector that was set by agreement with VASP.", "Holding 4f in the core leaves false steps in formation energy from one lanthanide to the next. The energy above the hull mostly cancels these steps. A frozen 4f shell overstates the lanthanides' contraction. In our r²SCAN tests against measured cells, insulators' volumes were typically 2% too large with Pr or Nd and 1 to 2% too small with Dy to Tm, against 0.5% too large with Y, La or Lu.", "The gap in r²SCAN+rVV10 is typically 20 to 30% too narrow, by our tests.", "With spin–orbit coupling a gap in r²SCAN+rVV10 is usually too narrow, so it needn't be nearer the real one than the gap without.", "Its values with spin–orbit coupling are our DFT code's without it, plus the changes that VASP finds in r²SCAN, since our DFT code can't add it with our PAW files that hold 4f electrons in the core."], "structure": {"cell": {"a": 7.679, "b": 13.299, "c": 9.196, "beta": 106.17}, "sites": [["Cs", "2a", 0, 0, 0], ["Cs", "4g", 0, 0.3291, 0], ["Dy", "4h", 0, 0.1662, 0.5], ["Sc", "2d", 0, 0.5, 0.5], ["Te", "4i", 0.2405, 0, 0.6895], ["Te", "8j", 0.2237, 0.3386, 0.6874]], "relaxed_in": "r²SCAN+rVV10", "before_relaxation": {"source": "a calculated one from the Alexandria database", "space_group": "C2/m", "cell": {"a": 7.785, "b": 13.484, "c": 9.264, "beta": 106.28}, "sites": [["Cs", "2a", 0, 0, 0], ["Cs", "4g", 0, 0.3299, 0], ["Dy", "4h", 0, 0.1663, 0.5], ["Sc", "2d", 0, 0.5, 0.5], ["Te", "4i", 0.2402, 0, 0.6875], ["Te", "8j", 0.2231, 0.3388, 0.6859]]}}, "values": {"formation_energy_eV_per_atom": -1.597, "energy_above_hull_meV_per_atom": 6, "band_gap_eV": 1.34, "gap_is_direct": false, "least_direct_gap_eV": 1.89, "density_g_per_cm3": 5.65, "volume_Å3_per_atom": 37.59, "magnetic_order_without_4f_moments": "none", "formation_energy_with_spin_orbit_eV_per_atom": -1.585, "band_gap_with_spin_orbit_eV": 1.05, "least_direct_gap_with_spin_orbit_eV": 1.6, "dimensions_of_bonding": 3, "is_polar": false, "nearest_neighbours_Å": {"Sc–Te": 2.98, "Dy–Te": 3.08, "Cs–Te": 3.74}, "neighbours": {"Cs1": "6 Te (4 at 3.74 and 2 at 3.81 Å)", "Cs2": "6 Te (2 at 3.74, 2 at 3.76 and 2 at 3.79 Å)", "Dy": "6 Te (2 at 3.08 and 4 at 3.09 Å) [DyTe₆ octahedron, angles 84 to 94°]", "Sc": "6 Te (4 at 2.98 and 2 at 2.99 Å) [ScTe₆ octahedron]", "Te1": "1 Sc at 2.99 Å, 2 Dy at 3.09 Å and 3 Cs (2 at 3.76 and 1 at 3.81 Å)", "Te2": "1 Sc at 2.98 Å, 2 Dy at 3.08 and 3.09 Å and 3 Cs (2 at 3.74 and 1 at 3.79 Å)"}, "lowest_mixture_of_other_formulas": [{"formula": "CsDyTe2", "space_group": "P6_3/mmc", "share_of_atoms": 0.667, "formation_energy_eV_per_atom": -1.663, "structure_is_by_analogy": true}, {"formula": "CsScTe2", "space_group": "P6_3/mmc", "share_of_atoms": 0.333, "formation_energy_eV_per_atom": -1.485, "structure_is_from": "Alexandria"}], "energy_above_that_mixture_meV_per_atom": 6}, "notes_on_the_results": {"notes": ["Through its 6 Te, Dy shares edges with 3 Dy and 3 Sc. Through its 6 Te, Sc shares edges with 6 Dy. That count leaves out Cs.", "No moments survive from a start with parallel spins.", "The band gap is indirect, from Γ to the zone-boundary point k = (0.5, 0.5, −0.5). The least direct gap lies at Γ. Here k is in the reciprocal axes of the conventional cell.", "In VASP's r²SCAN, the gap with spin–orbit coupling is 1.09 eV, against 1.38 eV without it. Its band edges weren't searched for again with spin–orbit coupling, so its gap with that may be too wide."], "on_the_method": {"known_error": "On compounds with a large volume per atom in our tests, it missed measured formation enthalpies by 0.06 eV per atom and volumes by 1.7% on average. Its competing phases and elements may have used any of our builds. Put on one zero, their energies agreed within 0.13 meV per atom in nine of ten, but about one magnetic run in fifty ended in another state."}}, "run_times": {"relaxation_and_ground_state": ["The learned potential PET-OMat, first guess at the structure, which DFT may not use (12 atoms): 9 s on 4 vCPUs (AMD EPYC).", "Our DFT code, r²SCAN+rVV10 single point (12 atoms, 3×3×3 k-mesh, spin-polarised): 30 s on 4 vCPUs (Intel Xeon).", "Our DFT code, r²SCAN+rVV10 relaxation, 2 runs (12 atoms): 10 s (100 k-points, 2 steps) and 22 s (3×3×3 k-mesh, 6 steps) on 16 vCPUs.", "Our DFT code, r²SCAN+rVV10 single point with band energies, 3 runs (12 atoms, 3×3×3 k-mesh): from 9 s (bands at 44 k-points) to 26 s (bands at 30 k-points) on 16 vCPUs, summing to 61 s."]}}